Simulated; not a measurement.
{"formula": "NdPS", "space_group": "Pnma", "property": "doping limits", "method": {"name": "r²SCAN supercells of the charged native defects, at one k-point, corrected for their size, and set against HSE06's band edges", "program": "VASP 6.6.1, with our DFT code for the band edges and the permittivity, and pydefect 0.10.1 for the correction", "known_error": "Where two crystals' limits differed by 0.75 eV or more, the one with the lower value had reached the higher measured carrier density in 26 of 26 p-type pairs, mostly against three oxides, and 36 of 47 n-type ones, and in wide gaps the limits can be too hopeful by 0.7 eV or more."}, "notes": ["The limits are from vacancies of Nd, P and S; interstitial Nd, P and S; the antisites Nd on P, Nd on S, P on Nd, P on S, S on Nd and S on P. Net charges are in brackets, with any spin. The elements' usual charges are no guide here, so each is taken with its electrons paired at growing charges of both signs, up to one that is too great for it, and beyond 4 only as far as its ions' full charges lead. One that involves only Nd keeps its usual charge, though. Unpaired electrons are tried where one of those states has a level for them. A listed state needn't be the defect's stable one anywhere in the gap, and at a high charge may include carriers that the host traps beside it. A defect that rebuilds its bonds in a way that wasn't calculated may cost less, which would make a limit too hopeful. The supercell has 96 atoms, and its images lie 11.2 Å apart. There, at one mean-value k-point, away from Γ, VASP relaxed 170 defect structures with PBEsol, and then, with r²SCAN, each defect's best at each charge that it held. A relaxation stops, often at its first step in the second functional, once it is predicted to gain under 4 meV more in the first or 8 meV in the second, and that gain is counted. One that runs out of steps may have up to 50 meV left. The size correction (after Kumagai and Oba) uses a static permittivity of 15.6 to 17.6 by axis.", "A limit is the Fermi level at which the first of these native defects costs nothing, and says nothing of whether a dopant dissolves or is shallow.", "The remaining notes are on the crystal's structure and ground state.", "Nd is calculated as trivalent, with its 4f electrons held in the core, so their moment and levels are left out. Its PAW file is pslibrary's, regenerated with an added f projector that was set by agreement with VASP."], "caution": "The crystal's structure or ground state is in some doubt; see the notes after the results.", "values": {"host_band_gap_eV": 0.76, "p_type_limit_above_valence_band_eV": -0.57, "n_type_limit_below_conduction_band_eV": -1.15, "growth_for_these_limits": "the best for each doping"}, "structure": {"cell": {"a": 5.586, "b": 5.517, "c": 17.196}, "sites": [["Nd", "4c", 0.0164, 0.25, 0.148], ["Nd", "4c", 0.483, 0.25, 0.8626], ["P", "8d", 0.1949, 0.5451, 0.9972], ["S", "4c", 0.0124, 0.25, 0.3175], ["S", "4c", 0.4844, 0.25, 0.6894]], "relaxed_in": "r²SCAN", "starting_structure": "a calculated one from the Materials Project"}, "ground_state": {"method": "r²SCAN", "program": "our DFT code", "energy_above_hull_meV_per_atom": 0, "magnetic_order_without_4f_moments": "none"}, "notes_on_the_results": {"notes": ["Aligned by the mean electrostatic potential, HSE06's valence-band top lies 0.26 eV below r²SCAN's, and its conduction-band bottom level with r²SCAN's, whose gap is 0.50 eV with the supercell's settings. The 4f electrons of Nd are held in the core, so any band edge, level or trapping that they would bring is left out. The chemical potentials are bounded by the crystal's competing phases, calculated in our DFT code with r²SCAN at 0 K. Any lower form of its own formula is ignored.", "p-type limit: −0.57 eV, counted from the valence-band top into the gap, and so inside the band. Only with the Fermi level there would the S vacancy (2+) and interstitial P (3+) cost nothing. This is in the growth that favours p-type doping most, with chemical potentials, counted from the elements at 0 K, of −4.28 eV for Nd, −0.02 eV for P and −1.13 eV for S, in equilibrium with solid Nd₂S₃ from the Materials Project.", "In that growth, with the Fermi level at the valence-band top, the formation energies, in the order in which the donors would pin it, are 1.14 eV for the S vacancy (2+), 1.71 eV for interstitial P (3+), 0.60 eV for S on P (+), 2.15 eV for P on S (3+), 1.77 eV for interstitial P (2+, spin 1/2), 5.56 eV for Nd on S (5+), 2.42 eV for P on Nd (2+), 1.21 eV for P on S (+), 1.30 eV for interstitial P (+), 5.50 eV for Nd on S (4+, spin 1/2), 4.48 eV for interstitial Nd (3+), 3.60 eV for Nd on P (2+), 3.80 eV for interstitial S (2+), 2.00 eV for the P vacancy (+), 6.25 eV for Nd on S (3+), 2.46 eV for P on Nd (+, spin 1/2), 3.70 eV for interstitial S (+, spin 1/2), 7.72 eV for Nd on S (2+, spin 1/2), 4.37 eV for Nd on P (+, spin 1/2), 4.71 eV for S on Nd (+) and 8.52 eV for Nd on S (+). Where a defect costs more at a greater charge, by these energies it never takes that charge with the Fermi level in the gap. Around the S vacancy (2+), its 5 nearest Nd (at first 2.85 to 2.98 Å away) move about 0.15 Å outwards.", "n-type limit: −1.15 eV, counted from the conduction-band bottom into the gap, and so inside the band. Only with the Fermi level there would the Nd vacancy (3−), the P vacancy (−) and P on S (−) cost nothing. This is in the growth that favours n-type doping most, with chemical potentials, counted from the elements at 0 K, of −3.62 eV for Nd, −0.16 eV for P and −1.65 eV for S.", "In that growth, with the Fermi level at the conduction-band bottom, the formation energies, in the order in which the acceptors would pin it, are 3.44 eV for the Nd vacancy (3−), 1.15 eV for the P vacancy (−), 1.15 eV for P on S (−), 1.27 eV for S on P (−), 5.34 eV for S on Nd (3−), 3.58 eV for the Nd vacancy (2−, spin 1/2), 2.15 eV for interstitial P (−), 4.36 eV for P on Nd (2−), 5.45 eV for S on Nd (2−, spin 1/2), 3.94 eV for P on Nd (−, spin 1/2) and 5.84 eV for S on Nd (−). Where a defect costs more at a greater charge, by these energies it never takes that charge with the Fermi level in the gap. Around the Nd vacancy (3−), its 5 nearest S (at first 2.87 to 2.98 Å away) move about 0.1 Å outwards, and its 4 nearest P (at first 3.21 to 3.26 Å away) move by under 0.05 Å on average.", "The P vacancy (3+), the P vacancy (2+), the S vacancy (4+), the S vacancy (3+), interstitial S (4+), interstitial S (3+), Nd on P (4+), Nd on P (3+), P on Nd (4+), P on Nd (3+), S on Nd (3+), S on Nd (2+), S on P (3+) and S on P (2+) are left out, since each doesn't hold that charge here, and takes electrons from the valence band or from distant atoms. The P vacancy (3−), the P vacancy (2−), the S vacancy (2−), the S vacancy (−), interstitial P (3−), interstitial P (2−), interstitial S (2−), interstitial S (−), Nd on P (2−), Nd on P (−), Nd on S (−), P on Nd (4−), P on Nd (3−), P on S (3−), P on S (2−), S on Nd (5−), S on Nd (4−), S on P (3−) and S on P (2−) are left out, since each doesn't hold that charge here, and gives electrons to the conduction band or to distant atoms. Whether a defect holds a charge was tested only in PBEsol or r²SCAN, so a state that is left out might be held with the Fermi level between r²SCAN's band edge and HSE06's. The p-type limit lies beyond r²SCAN's own band edge, so such a state could pin the Fermi level sooner. A hole or an electron in a wide orbital that is made of a band's own states is taken to move with that band's edge from r²SCAN to HSE06. The formation energies above include that change, which is 0.52 eV for the P vacancy (+), 0.52 eV for interstitial S (2+), 0.26 eV for interstitial S (+, spin 1/2), 0.52 eV for P on Nd (2+), 0.26 eV for P on Nd (+, spin 1/2), 0.52 eV for S on Nd (+), 0.26 eV for the Nd vacancy (2−, spin 1/2), 0.01 eV for P on Nd (2−), 0.52 eV for S on Nd (−) and 0.26 eV for S on Nd (2−, spin 1/2). Far inside a band, a charge state that wasn't calculated can form first. So may one that the defect doesn't hold at the band's edge. Such a limit can therefore be too hopeful, by up to about 1 eV.", "The remaining notes are on the crystal's structure and ground state.", "Learned potentials relaxed some other structures of this formula and put them higher, and DFT didn't calculate them, so one may still be lower.", "In r²SCAN, a gap as narrow as this crystal's is often half the real one, or less."]}, "run_times": {"this_property": ["Our DFT code, r²SCAN single point (24 atoms, 18 k-points): 12 s on 4 vCPUs (AMD EPYC).", "Our DFT code, HSE06 single point with band energies (24 atoms, 36 k-points, bands at 5 k-points): 7.1 min on 32 vCPUs (AMD EPYC).", "Our DFT code, r²SCAN single point with band energies (24 atoms, 36 k-points, bands at 4 k-points): 25 s on 4 vCPUs (AMD EPYC).", "Our DFT code, r²SCAN DFPT Γ-point phonons, permittivity and Born charges with their ground state (24 atoms, 50 k-points, 6×6×6 k-mesh for the field's response in a reduced basis): 22 min on 16 vCPUs (AMD EPYC).", "pydefect, finite-size charge corrections, 204 runs: 1 to 4 s each on 4 vCPUs (AMD EPYC), summing to 8.1 min.", "Its runs, timed or not, include those on the perfect crystal, and any on an element, but not those behind its hull of competing phases."]}}